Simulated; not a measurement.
{"formula": "Cs3At2Br", "space_group": "P-3m1", "property": "relaxed structure and formation energy", "method": {"name": "r²SCAN+rVV10", "program": "our DFT code", "known_error": "On compounds with a large volume per atom in our tests, it missed measured formation enthalpies by 0.06 eV per atom and volumes by 1.7% on average."}, "notes": ["A learned potential took the relaxation's first steps, and DFT finished it. No distortion of lower symmetry was looked for, except any that an order of spins or orbitals brings, so the crystal may be unstable against one.", "The values with spin–orbit coupling rest on a further run, with no atom moved. All the others leave it out. In our tests on six compounds, our DFT code and VASP differed by 0.01 eV per atom on average in the coupling's effect on the formation energy.", "The hull is built from a list of measured and predicted phases of these elements, in the same method. Most of those were relaxed by a learned potential and then loosely by DFT, which in a few left the potential's cell as it was.", "A label such as Cs1 counts that element's sites, in the structure's order.", "The formation energy is relative to bcc Cs, solid At₂ (a calculated form, as the solid has never been made) and solid Br₂.", "Our list of phases has no other structure of this formula, so none was compared.", "Nearly all the compounds of At from which the hull is built are copies of like elements' compounds, so a missing competing phase is likelier than usual.", "Spin–orbit coupling, left out unless a result names it, is strong in At. In our r²SCAN tests it raised four astatides' formation energies by 0.2 eV per At atom, lowered KAtF₄'s by as much, and narrowed the astatides' gaps by up to 0.9 eV.", "Astatine has no stable isotope, so this crystal is radioactive.", "The gap in r²SCAN+rVV10 is typically 20 to 30% too narrow, by our tests.", "With spin–orbit coupling a gap in r²SCAN+rVV10 is usually too narrow, so it needn't be nearer the real one than the gap without."], "values": {"formation_energy_eV_per_atom": -1.716, "energy_above_hull_meV_per_atom": 47, "band_gap_eV": 3.76, "gap_is_direct": true, "least_direct_gap_eV": 3.76, "density_g_per_cm3": 4.5, "volume_Å3_per_atom": 55.28, "magnetic_order": "none", "formation_energy_with_spin_orbit_eV_per_atom": -1.643, "band_gap_with_spin_orbit_eV": 2.96, "least_direct_gap_with_spin_orbit_eV": 2.96, "dimensions_of_bonding": 3, "is_polar": false, "nearest_neighbours_Å": {"Cs–Br": 3.65, "Cs–At": 3.89}, "neighbours": {"Cs1": "6 At at 3.90 Å [CsAt₆ octahedron]", "Cs2": "3 Br at 3.65 Å and 3 At at 3.89 Å [CsBr₃At₃ octahedron, angles 87 to 95°]", "At": "6 Cs (3 at 3.89 and 3 at 3.90 Å)", "Br": "6 Cs at 3.65 Å"}, "lowest_mixture_of_other_formulas": [{"formula": "CsAt", "space_group": "Pm-3m", "share_of_atoms": 0.667, "formation_energy_eV_per_atom": -1.614, "structure_is_by_analogy": true}, {"formula": "CsBr", "space_group": "Pm-3m", "share_of_atoms": 0.333, "formation_energy_eV_per_atom": -2.06, "structure_is_from": "the Materials Project"}], "energy_above_that_mixture_meV_per_atom": 47}, "structure": {"cell": {"a": 5.385, "c": 13.209}, "sites": [["Cs", "1a", 0, 0, 0], ["Cs", "2d", "1/3", "2/3", 0.3554], ["At", "2d", "1/3", "2/3", 0.8221], ["Br", "1b", 0, 0, 0.5]], "relaxed_in": "r²SCAN+rVV10", "before_relaxation": {"source": "a guess, made by putting other elements into another crystal's structure, with its cell estimated from like compounds, by learned potentials and a fit to DFT's volumes", "space_group": "P-3m1", "cell": {"a": 5.417, "c": 13.454}, "sites": [["Cs", "1a", 0, 0, 0], ["Cs", "2d", "1/3", "2/3", 0.3616], ["At", "2d", "1/3", "2/3", 0.8126], ["Br", "1b", 0, 0, 0.5]]}}, "notes_on_the_results": {"notes": ["The relaxed crystal is itself among the listed phases, one built by analogy with a form of Cs₃I₂Br.", "No moments survive from a start with parallel spins.", "The band gap is direct, at Γ."]}, "run_times": {"relaxation_and_ground_state": ["The learned potential PET-MAD, first guess at the structure, which DFT may not use (6 atoms): 12 s on 4 vCPUs (Intel Xeon).", "Our DFT code, r²SCAN+rVV10 single point, 2 runs (6 atoms, 36 k-points): 14 s and 55 s (spin-polarised) on 4 vCPUs (Intel Xeon).", "Our DFT code, r²SCAN+rVV10 relaxation, 2 runs (6 atoms, 36 k-points): 36 s (2 steps) and 5.1 min (30 steps) on 4 vCPUs (Intel Xeon).", "Our DFT code, r²SCAN+rVV10 relaxation (6 atoms, 144 k-points, 5 steps): 31 s on 16 vCPUs (Intel Xeon).", "Our DFT code, r²SCAN+rVV10 single point with band energies, 2 runs (6 atoms, 36 k-points): 18 s (bands at 3 k-points) and 32 s (bands at 51 k-points) on 4 vCPUs (Intel Xeon).", "Our DFT code, r²SCAN+rVV10+SOC single point with band energies, 2 runs (6 atoms, 36 k-points): 37 s (bands at 7 k-points) and 73 s (with a search for the band edges over many further k-points) on 16 vCPUs (Intel Xeon).", "Together these used 69 vCPU-minutes."]}}